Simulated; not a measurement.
{"formula": "SrMg2NiF8", "space_group": "Cmmm", "property": "band gap and magnetic moments under pressure", "method": {"name": "r²SCAN+U (U = 2.4 eV on Ni), from cells of slightly less and more volume with the shape and atoms relaxed, at 0 K", "program": "dft", "known_error": "In our tests of r²SCAN on nine mostly stiff crystals without moments, the gap's dE/d ln V was on average 1.0 eV from the measured one and its dE/dP 7 meV per GPa, though a soft crystal's error per GPa can be many times that, and those tests say nothing of a magnet's slopes."}, "notes": ["The remaining notes are on the crystal's structure and ground state.", "In our tests on five chlorides and bromides, the gap in r²SCAN with a U was up to 1.5 eV too narrow. We have tested no fluoride, whose gap may be several eV too narrow.", "r²SCAN+U can choose the wrong magnetic order, or give one to a crystal that really has none."], "caution": "The crystal's structure or ground state is in some doubt; see the notes after the results.", "values": {"gap_slope_with_pressure_meV_per_GPa": 20.7, "gap_slope_with_log_volume_eV": -1.92, "least_direct_gap_slope_with_log_volume_eV": -1.92, "log_moment_slope_with_log_volume": -0.02, "hydrostatic_bulk_modulus_GPa": 92.5}, "structure": {"cell": {"a": 6.789, "b": 7, "c": 6.477}, "sites": [["Sr", "2a", 0, 0, 0], ["Mg", "4l", 0, 0.5, 0.2648], ["Ni", "2d", 0, 0, 0.5], ["F", "4i", 0, 0.3327, 0], ["F", "4j", 0, 0.3014, 0.5], ["F", "8o", 0.2129, 0, 0.2864]], "relaxed_in": "r²SCAN+U (U = 2.4 eV on Ni)", "starting_structure": "a calculated one from the Alexandria database"}, "ground_state": {"method": "r²SCAN+U", "program": "dft", "energy_above_hull_meV_per_atom": 94, "band_gap_eV": 5.36, "magnetic_order": "antiferromagnetic", "kind_of_order_is_decided_in_this_method": false}, "notes_on_the_results": {"notes": ["With 2% less and more volume (steps of 0.02 in ln V), and the shape and atoms relaxed, in the same magnetic order, the pressure changes by +1.94 and −1.77 GPa, which is a bulk modulus of 92.5 GPa. Each 1% of volume changes a by 0.29%, b by 0.40% and c by 0.31%.", "The r²SCAN+U gap changes by +38 meV when squeezed and by −39 meV when stretched, so dE/d ln V is −1.92 eV and dE/dP is 20.7 meV per GPa.", "The gap stays direct, so the least direct gap has nearly the same slope.", "The integral of the spin density's size, which is 0.17 μB per atom, changes by +0.04% when squeezed and by −0.04% when stretched, so d ln m/d ln V is −0.02.", "The remaining notes are on the crystal's structure and ground state.", "The magnetic order is undecided, since the lowest states are too close to rank with confidence.", "The gap depends on the order: in r²SCAN+U and on the same k-points, another state, with a net moment of 2.0 μB per formula unit, has a gap that is 0.14 eV narrower."]}, "run_times": {"this_property": ["r²SCAN+U relaxation in a fixed cell, 7 runs (24 atoms, 120 k-points, spin-polarised): from 38 s (4 steps) to 72 s (5 steps) on 16 vCPUs (AMD EPYC), summing to 5.7 min.", "r²SCAN+U single point with band energies, 3 runs (24 atoms, 120 k-points, spin-polarised): from 25 s (bands at 53 k-points) to 25 s (bands at 49 k-points) on 16 vCPUs (AMD EPYC), summing to 75 s.", "Together these used 1.8 vCPU-hours."]}}